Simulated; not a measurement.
{"formula": "SrSnOTe", "space_group": "Pnma", "property": "Seebeck coefficient against doping and temperature", "of": {"carriers": "holes"}, "method": {"name": "Boltzmann equation at a constant relaxation time, on HSE06's bands with spin–orbit coupling, as our own script fitted them to its levels and r²SCAN's", "program": "The DFT code and BoltzTraP2 26.3.1", "known_error": "In our only tests with gaps over 1 eV in r²SCAN, on three oxides and TiCoSb, whose gaps reach 2.2 eV, it fell short of all 14 measured coefficients, typically by a third. Our checks add no k-points between the lines that a note describes, so a value can occasionally be off by several times what they show, above all where many bands cross near an edge, as in a supercell."}, "notes": ["Each mass is that of one parabolic band with as many holes and the same conductivity or Seebeck coefficient.", "The values without an axis are for grains of all orientations side by side.", "While one sign of carrier conducts, the coefficient depends on how the relaxation time changes with energy, and not on its length. The second set of values has scattering in proportion to the density of states, which in doped crystals missed measurements by more, nearly always falling short, and sometimes had the wrong sign.", "The highest power factor is sought among the dopings of 10¹⁷ to 10²¹ per cm³ that give the coefficient the carriers' own sign, and leave the Fermi level within 0.5 eV of the gap.", "Doping only moves the Fermi level in the static crystal's bands, which is crude at 10²¹ per cm³. Phonon drag and polarons are left out, and whether the crystal can be so doped or so heated isn't calculated.", "The remaining notes are on the crystal's structure and ground state.", "The gap in r²SCAN+rVV10 is typically 20 to 30% too narrow, by our tests."], "caution": "The crystal's structure or ground state is in some doubt; see the notes after the results.", "structure": {"cell": {"a": 8.511, "b": 4.299, "c": 11.291}, "sites": [["Sr", "4c", 0.1631, 0.25, 0.0574], ["Sn", "4c", 0.0646, 0.25, 0.7301], ["O", "4c", 0.4727, 0.25, 0.6046], ["Te", "4c", 0.1603, 0.25, 0.3573]], "relaxed_in": "r²SCAN+rVV10", "starting_structure": "a calculated one from the Open Quantum Materials Database"}, "values": {"net_doping_per_cm3": [1e+18, 1e+19, 1e+20, 1e+21], "seebeck_coefficient_microvolt_per_K": {"300 K": [470, 273, 100, 25], "600 K": [554, 357, 171, 46], "900 K": [607, 410, 219, 65]}, "seebeck_coefficient_with_scattering_by_density_of_states_microvolt_per_K": {"300 K": [440, 244, 72, 12], "600 K": [512, 315, 128, 21], "900 K": [558, 360, 170, 30]}, "seebeck_coefficient_by_axis_microvolt_per_K": {"a": {"300 K": [492, 295, 114, 24], "600 K": [578, 380, 190, 39], "900 K": [627, 430, 235, 54]}, "b": {"300 K": [465, 269, 98, 26], "600 K": [551, 354, 170, 50], "900 K": [606, 409, 219, 71]}, "c": {"300 K": [467, 270, 87, 11], "600 K": [531, 333, 139, 22], "900 K": [569, 371, 176, 33]}}, "conductivity_over_relaxation_time_1e18_per_ohm_m_s": {"300 K": [0.048, 0.48, 4.8, 42], "600 K": [0.047, 0.47, 4.7, 41], "900 K": [0.046, 0.46, 4.5, 39]}, "conductivity_over_relaxation_time_by_axis_1e18_per_ohm_m_s": {"a": {"300 K": [0.023, 0.24, 2.8, 36], "600 K": [0.028, 0.28, 3.0, 33], "900 K": [0.03, 0.3, 3.1, 30]}, "b": {"300 K": [0.1, 1.0, 9.8, 85], "600 K": [0.098, 0.97, 9.5, 84], "900 K": [0.094, 0.94, 9.2, 81]}, "c": {"300 K": [0.019, 0.19, 1.8, 6.2], "600 K": [0.017, 0.17, 1.5, 6.1], "900 K": [0.014, 0.14, 1.3, 5.8]}}, "undoped_seebeck_coefficient_microvolt_per_K": {"900 K": 64}, "undoped_seebeck_coefficient_with_scattering_by_density_of_states_microvolt_per_K": {"900 K": 607}, "undoped_seebeck_coefficient_by_axis_microvolt_per_K": {"a": {"900 K": -319}, "b": {"900 K": 230}, "c": {"900 K": 428}}, "undoped_conductivity_over_relaxation_time_1e18_per_ohm_m_s": {"900 K": 0.0012}, "undoped_conductivity_over_relaxation_time_by_axis_1e18_per_ohm_m_s": {"a": {"900 K": 0.0012}, "b": {"900 K": 0.0022}, "c": {"900 K": 0.00028}}, "undoped_carriers_of_each_sign_per_cm3": {"900 K": 1.5e+16}, "fermi_level_below_the_valence_band_top_eV": {"300 K": [-0.08, -0.02, 0.08, 0.41], "600 K": [-0.21, -0.09, 0.06, 0.4], "900 K": [-0.36, -0.18, 0.02, 0.39]}, "conductivity_mass_in_electron_masses": {"300 K": [0.59, 0.58, 0.59, 0.66], "600 K": [0.59, 0.59, 0.6, 0.69], "900 K": [0.61, 0.61, 0.62, 0.72]}, "seebeck_mass_in_electron_masses": {"300 K": [0.83, 0.82, 0.77, 0.82], "600 K": [0.8, 0.8, 0.8, 0.77], "900 K": [0.81, 0.81, 0.81, 0.73]}, "highest_power_factor_over_relaxation_time_1e10_W_per_m_K2_s": {"300 K": 5.1, "600 K": 14, "900 K": 26}, "doping_at_that_power_factor_per_cm3": {"300 K": 5e+19, "600 K": 3e+20, "900 K": 3e+20}, "seebeck_coefficient_at_that_power_factor_microvolt_per_K": {"300 K": 142, "600 K": 112, "900 K": 138}, "gap_of_these_bands_eV": 1.48}, "ground_state": {"method": "r²SCAN+rVV10", "program": "dft", "energy_above_hull_meV_per_atom": 57, "magnetic_order": "none"}, "notes_on_the_results": {"notes": ["The bands are r²SCAN's, corrected by a fit to HSE06's own levels at 36 k-points. Near the edges the fit misses a point that is left out of it by about 3 meV, on average.", "The bands have a gap of 1.48 eV, against a gap of 1.25 eV in r²SCAN with spin–orbit coupling.", "Within 0.3 eV of their top, the valence bands have maxima at Γ (one valley).", "The sums count the calculated bands' states within 1.2 eV of the band edges, with BoltzTraP2's limit on the Fermi function's argument (fd._FD_XMAX) set to 60. For the second set, our script finds the mean squared velocity at each energy in bins of 0.005 meV, on up to eight randomly shifted k-meshes.", "BoltzTraP2 interpolated the bands from 763 k-points that symmetry leaves distinct, and misses further points near the edges by about 1 meV. The crystal's lattice planes lie up to 11.3 Å apart, so each k-point near a band edge was put on a line of 12 across the zone, at right angles to those planes. As a check, the sums were repeated with lines of half as many, and with a Fourier series that is smoother from one line to the next, each time with other random shifts. That changes the given tables of Seebeck coefficients and conductivities by 3% or less, with a coefficient's size taken as at least 86 μV/K and at most 500.", "The undoped values hang on the gap, and the coefficient above all on the assumption that electrons and holes have the same relaxation time. At 900 K they hold only for a perfect crystal, since a real one's defects can outnumber so few carriers. At 300 and 600 K so few carriers cross the gap that they aren't given.", "The remaining notes are on the crystal's structure and ground state.", "The crystal's relaxation moved far from the starting structure."]}, "run_times": {"this_property": ["r²SCAN single point, 2 runs (16 atoms): 15 s (30 k-points) and 27 s (108 k-points) on 4 vCPUs (AMD EPYC).", "r²SCAN single point with band energies (16 atoms, 30 k-points, bands at 54 k-points): 13 s on 16 vCPUs (AMD EPYC).", "r²SCAN single point with band energies, 2 runs (16 atoms, 30 k-points): 25 s (bands at 16 k-points) and 28 s (bands at 19 k-points) on 4 vCPUs (AMD EPYC).", "r²SCAN+SOC single point with band energies, 12 runs (16 atoms, 30 k-points): from 23 s (bands at 4 k-points) to 2.0 min (bands at 65 k-points) on 16 vCPUs (Intel Xeon), summing to 14 min.", "Gaussian-process model of a hybrid's correction to the bands, 3 runs: 2 to 3 s each on 4 vCPUs (AMD EPYC), summing to 7 s.", "HSE06+SOC single point with band energies, 3 runs (16 atoms, 8 k-points, light settings): from 2.2 min (bands at 12 k-points) to 3.8 min (bands at 9 k-points) on 32 vCPUs (Intel Xeon), summing to 9.0 min.", "r²SCAN+SOC single point with band energies, 5 runs (16 atoms, 30 k-points): from 59 s (bands at 69 k-points) to 2.7 min (bands at 70 k-points) on 16 vCPUs (Intel Xeon), summing to 8.2 min.", "BoltzTraP2, band interpolation and Boltzmann transport, 3 runs (16 atoms, 10 bands): from 18 s to 32 s (both of those: 763 irreducible k-points) on 4 vCPUs (AMD EPYC), summing to 76 s.", "BoltzTraP2, band interpolation and search for valleys (16 atoms, 10 bands, 423 irreducible k-points): 12 s on 4 vCPUs (AMD EPYC).", "Together these used 11 vCPU-hours."]}}